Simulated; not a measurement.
{"formula": "EuHAsO4", "space_group": "P2/c", "property": "electric field gradients and quadrupole couplings", "method": {"name": "r²SCAN", "program": "dft", "known_error": "In our tests on 74 crystals, none a known magnet or with a U, 83 quadrupole couplings lay typically 10% from the measured ones, but small ones can be far off, and in four salts with nearly degenerate d orbitals Fe's Mössbauer splittings were mostly 1.6 to 3 times too large."}, "notes": ["The gradients are for atoms at rest. Vzz is the tensor's principal value of largest size. A coupling is the size of eQVzz/h, for the isotope's tabulated quadrupole moment Q (Stone, IAEA, INDC(NDS)-0833, 2021). A site's number counts its element's sites in the structure's order.", "Spin–orbit coupling is left out, which can move the gradients at and beside Eu. In our tests it moved some heavy elements' by next to nothing, and Bi's in Bi₂Se₃ by over half.", "We haven't compared a gradient at Eu with measurement, so the known error doesn't cover it.", "The gradients are those of the magnetic state, whose order, uneven filling of the orbitals or slight distortion can give a site a gradient or an asymmetry that the structure's symmetry forbids. Where it makes a site's atoms differ, the largest is given. An NQR line leaves out the hyperfine field of that order, which would split it.", "Our tests had no ²H. Where water or a CH₃, NH₃ or NH₄ group turns, a measured coupling is an average, and can be far smaller.", "The remaining notes are on the crystal's structure and ground state.", "r²SCAN can make the volume of a compound of divalent Eu 5% too small.", "r²SCAN can choose the wrong magnetic order in a metal."], "caution": "Some of these results are doubtful; see the notes after them.", "values": {"sites": {"Eu": {"Vzz_1e21_V_per_m2": 8.88, "asymmetry": 0.54, "isotope": "151Eu", "quadrupole_coupling_size_MHz": 194, "highest_NQR_line_MHz": 55.3}, "H": {"Vzz_1e21_V_per_m2": 0.43, "asymmetry": 0.99, "isotope": "2H", "quadrupole_coupling_size_MHz": 0.03, "highest_NQR_line_MHz": 0.03}, "As": {"Vzz_1e21_V_per_m2": -9.9, "asymmetry": 0.64, "Vzz_axis": "at 29° to its shortest bond (to O)", "isotope": "75As", "quadrupole_coupling_size_MHz": 74.5, "highest_NQR_line_MHz": 39.7}, "O1": {"Vzz_1e21_V_per_m2": 14.0, "asymmetry": 0.29, "isotope": "17O", "quadrupole_coupling_size_MHz": 8.65, "highest_NQR_line_MHz": 2.55}, "O2": {"Vzz_1e21_V_per_m2": 10.6, "asymmetry": 0.57, "isotope": "17O", "quadrupole_coupling_size_MHz": 6.58, "highest_NQR_line_MHz": 1.87}}}, "structure": {"cell": {"a": 4.832, "b": 6.074, "c": 5.891, "beta": 91.55}, "sites": [["Eu", "2e", 0, 0.2441, 0.25], ["H", "2b", 0.5, 0.5, 0], ["As", "2f", 0.5, 0.7864, 0.25], ["O", "4g", 0.26, 0.0808, 0.5936], ["O", "4g", 0.3136, 0.3939, 0.918]], "relaxed_in": "r²SCAN", "starting_structure": "a calculated one from the Open Quantum Materials Database"}, "ground_state": {"method": "r²SCAN", "program": "dft", "energy_above_hull_meV_per_atom": 96, "magnetic_order": "ferromagnetic", "kind_of_order_is_decided_in_this_method": false}, "notes_on_the_results": {"notes": ["By Löwdin's projections, As's p orbital along the axis of Vzz holds 0.66 electrons, and the two across it 0.66 each on average. These counts move charge from anions to cations, so they compare only between sites with like neighbours, and to about 0.03 electron. In our tests an imbalance of under 0.2 electron followed the gradient poorly.", "At Eu, H, O1 and O2, a coarser mesh of k-points may change the gradient by up to a quarter, or by 0.04 × 10²¹ V/m² where it is small.", "Where the asymmetry is near 1, Vzz's sign and axis say little.", "The remaining notes are on the crystal's structure and ground state.", "The magnetic order is undecided, since the lowest states are too close to rank with confidence.", "r²SCAN puts europium's filled 4f states too high, which often closes a gap, and then makes its magnetic order unreliable. In that functional the crystal's electrons nearly fill whole bands, so the real one may well be a semiconductor."]}, "run_times": {"this_property": ["r²SCAN single point with electric field gradients, 2 runs (14 atoms, spin-polarised): 71 s (504 k-points) and 1.8 min (1,120 k-points) on 16 vCPUs (Intel Xeon).", "r²SCAN single point (14 atoms, 504 k-points, spin-polarised): 97 s on 16 vCPUs (Intel Xeon).", "Together these used 74 vCPU-minutes."]}}